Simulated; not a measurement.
{"step": "Ge–H → H in one of that atom's back bonds", "site": "a dangling bond on Ge, backed by two Ge and one O", "place": "0.9 Å into the Ge from interface 1, Ge(001) under GeO₂", "stack": "GeO₂ on Ge(001)", "series": ["H that leaves one passivated site, to end in a back bond (at H99, a dangling bond on Ge, backed by two Ge and one O) in a stack of GeO₂ on Ge(001), by the charge", "the step X–H → H in one of that atom's back bonds (X is the site's own atom), at the dangling bonds in a stack of GeO₂ on Ge(001)"], "model": "The clean cell has 193 atoms and is 11.4 × 11.4 Å in the plane. It repeats 18 Å of Ge and 11 Å of amorphous GeO₂, with no vacuum. In the plane the Ge has r²SCAN's lattice constant (a = 5.677 Å). The film is one small, fully bonded network of about 3.6 g/cm³, which stands in for the glass. The channel's atoms with one, two and three bonds to O number 4, 4 and 0 at interface 1, and 1, 4 and 3 at interface 2. The cell is one of 48 networks that were annealed by switching bonds under a model of springs, with six H atoms on chosen sorts of site. The learned potential PET-MAD relaxed the lowest, and r²SCAN chose among eight for a low energy, a clean gap, a small field in the channel and a usual density. The cell was aged until 47 anneals and pushes with PET-MAD proposed nothing that r²SCAN put 0.01 eV lower. r²SCAN then relaxed its atoms and its period. A real interface has many local structures, and this is only one.", "method": "Plane-wave PAW DFT in our DFT code, with waves that fade out about a cutoff of 510 eV and end at 561, the one k-point (¼, ¼, ¼) and 0.01 eV of Gaussian smearing. A model of springs sketched routes for this step, with its possible partners and the sides from which they meet. A learned potential followed those, and proposed 2 routes. The meta-GGA r²SCAN took a single point at each one's top, and relaxed the ends of each, with all atoms free in a fixed lattice. It ran a climbing-image nudged elastic band of five inner images on 2 of them, and the one with about the lowest top is given, with a preference for the named bonds and for low ends. The screened hybrid HSE06 then relaxed that route's ends and band again. The values in the double range-separated hybrid HISS are single points on HSE06's structures. The values in the GGA RPBE are single points on r²SCAN's structures. The periodic images of each stage's fitted dipole are removed by this study's own model of layered dielectrics. Every functional's start, top and end were solved with a search for lower electronic states. This is one step at one site of one model, and another mechanism can be lower. The energies have no vibrations, tunnelling or temperature.", "known_errors": "Against 10 measured activation energies of H₂'s reaction with dangling bonds and of the H's loss, with zero-point terms, HSE06 was 0.35 eV off on average (16% of their size). That missed our marks, but beat predicting no change between like cases. The others' mean misses were: HISS 0.36 eV (17%), r²SCAN 0.39 eV (18%). At the Si and Ge of a channel, its barriers counted from H₂ in the gas were on average 0.33 eV too low (21%), and its energies to free an H atom 0.48 eV too high (18%). Some of the measured barriers count from H₂ dissolved in the oxide, which could move that first error by 0.1 eV (6%) either way. Those are all in Si, SiGe, SiC or SiO₂, and no other material's, passivant's or step's energy was checked. In 162 cases drawn at random, a wider search from another seed found a top over 0.1 eV lower in r²SCAN for 11, by up to 1.05 eV (65% of its barrier). In 124 cases, VASP's r²SCAN barrier on the same structures differed by 0.01 eV on average (0.9%).", "notes": ["In HSE06 H194 ends on Ge88 alone, and not midway in a bond.", "The two paths differ in whether Ge91–H194 changes, so some of the functionals' spread may come from that."], "conventions": "The reaction energy is the end's less the start's. Each is this route's own local minimum, with the reactants or the products side by side, and their lowest form can lie well under it. Atoms keep their numbers in the clean stack, but for added ones and the site's own H, which follow those, and z runs across the layers. Each near atom is given in one periodic image, so a bond may cross the cell's edge. An IAO charge is an atom's charge in our DFT code's intrinsic atomic orbitals.", "bonds_in_HSE06": {"broken": ["Ge88–Ge91", "Ge91–H194"], "formed": ["Ge88–H194"]}, "barrier_eV": {"HSE06": 1.4, "HISS": 1.62, "r²SCAN": 1.29, "RPBE": 1.1}, "reverse_barrier_eV": {"HSE06": 0.61, "HISS": 0.7, "r²SCAN": 0.57, "RPBE": 0.53}, "reaction_energy_eV": {"HSE06": 0.78, "HISS": 0.92, "r²SCAN": 0.72, "RPBE": 0.56}, "agreement_of_the_functionals": {"spread_of_the_barrier": "0.52 eV, or 37% of HSE06's barrier", "all_give_the_reaction_energy_one_sign": true}, "paths": {"HSE06": {"distance_along_it_angstrom": [0.0, 0.53, 1.19, 1.8, 2.24, 2.77, 3.18], "uncorrected_energy_eV": [0.0, 0.09, 0.71, 1.4, 1.12, 0.82, 0.79], "lengths_angstrom": {"Ge88–Ge91": [2.45, 2.43, 2.52, 2.89, 3.07, 3.31, 3.39], "Ge88–H194": [3.46, 3.23, 2.66, 2.17, 1.79, 1.61, 1.59], "Ge91–H194": [1.51, 1.5, 1.5, 1.56, 1.72, 1.88, 1.94]}}, "r²SCAN": {"distance_along_it_angstrom": [0.0, 0.6, 1.19, 1.77, 2.25, 2.69, 3.16], "uncorrected_energy_eV": [0.0, 0.13, 0.69, 1.29, 1.02, 0.77, 0.72], "lengths_angstrom": {"Ge88–Ge91": [2.46, 2.44, 2.54, 2.9, 3.09, 3.27, 3.36], "Ge88–H194": [3.46, 3.18, 2.68, 2.23, 1.81, 1.63, 1.6]}}}, "hydrogen's_vibrations_in_r²SCAN": {"moving_atoms_with_all_others_held": ["H194"], "harmonic_modes_per_cm": {"start": [589, 668, 2204], "top": ["542i", 680, 1948], "end": [498, 779, 1670]}, "zero_point_energy_to_add_eV": {"barrier": {"H": -0.052, "D": -0.037}, "reverse_barrier": {"H": -0.02, "D": -0.014}, "reaction_energy": {"H": -0.032, "D": -0.023}}}, "rates": {"about": "Estimates as (kT/h) exp(−barrier/kT), with any zero-point term above, and with no entropy or tunnelling. They are for atoms that already lie as at that end, so the supply of a reactant isn't in them. A barrier under 0.15 eV has none, nor has a path with no top between its ends, or an end that is held or that lies over a dip. The isotope ratio is from the harmonic partition functions of the modes above. An error of 0.1 eV is a factor of 18 at 125 °C, and of 6 at 400 °C.", "forward at 125 °C": {"log10_per_second": {"HSE06": -4.1, "HISS": -6.9, "r²SCAN": -2.8, "RPBE": -0.3}, "spread_in_decades": 6.6, "rate_over_that_with_D_for_every_moving_H": 1.8}, "forward at 400 °C": {"log10_per_second": {"HSE06": 3.1, "HISS": 1.4, "r²SCAN": 3.9, "RPBE": 5.3}, "spread_in_decades": 3.9, "rate_over_that_with_D_for_every_moving_H": 1.6}, "reverse at 125 °C": {"log10_per_second": {"HSE06": 5.5, "HISS": 4.3, "r²SCAN": 6.0, "RPBE": 6.5}, "spread_in_decades": 2.2, "rate_over_that_with_D_for_every_moving_H": 1.4}, "reverse at 400 °C": {"log10_per_second": {"HSE06": 8.7, "HISS": 8.1, "r²SCAN": 9.0, "RPBE": 9.3}, "spread_in_decades": 1.2, "rate_over_that_with_D_for_every_moving_H": 1.4}}, "electrons_in_HSE06": {"gap of Ge, eV": 0.67, "start": {"iao_charges": {"H194": -0.04, "Ge91": 0.62, "Ge88": -0.07}}, "top": {"iao_charges": {"H194": 0.01, "Ge91": 0.56, "Ge88": -0.02}, "localised orbitals over the valence edge of Ge": [{"eV": -0.62, "spin": "both", "filling": 1.0, "largest_shares": {"Ge91": 0.11, "Ge88": 0.11, "H194": 0.04, "Ge81": 0.04}}, {"eV": 1.39, "spin": "both", "filling": 0.0, "largest_shares": {"Ge91": 0.14, "Ge88": 0.08, "Ge81": 0.07, "H194": 0.05}}]}, "end": {"iao_charges": {"H194": -0.09, "Ge91": 0.64, "Ge88": 0.12}}}, "ends_in_HSE06": {"start": [{"atom": "H194", "bonds_angstrom": {"Ge91": 1.51}}, {"atom": "Ge91", "bonds_angstrom": {"H194": 1.51, "O165": 1.763, "Ge81": 2.432, "Ge88": 2.454}, "bond_angles_degrees": [103.5, 104.3, 107.6, 109.6, 111.1, 119.7]}, {"atom": "Ge88", "bonds_angstrom": {"Ge96": 2.441, "Ge91": 2.454, "Ge75": 2.457, "Ge80": 2.463}, "bond_angles_degrees": [90.4, 102.4, 109.9, 115.5, 116.4, 122.4]}], "end": [{"atom": "H194", "bonds_angstrom": {"Ge88": 1.586}}, {"atom": "Ge91", "bonds_angstrom": {"O165": 1.773, "Ge81": 2.628}, "bond_angles_degrees": [94.9]}, {"atom": "Ge88", "bonds_angstrom": {"H194": 1.586, "Ge96": 2.421, "Ge75": 2.437, "Ge80": 2.46}, "bond_angles_degrees": [94.0, 102.2, 105.4, 114.0, 117.1, 120.8]}]}, "near_atoms_in_HSE06_angstrom": {"start": {"H194": [0.83, -0.81, 0.69], "Ge91": [0.24, -1.18, -0.65], "Ge88": [-0.93, 0.52, -1.98], "O156": [-0.43, 1.04, 1.81], "O165": [-1.02, -2.35, -0.23], "O145": [2.34, 0.98, 1.04], "Ge126": [1.21, 1.53, 2.26], "Ge96": [-1.94, 2.5, -0.97], "O150": [-2.68, 2.36, 0.64], "Ge81": [1.87, -2.33, -2.04], "Ge92": [3.19, 1.95, -0.25], "O187": [-1.47, -2.46, 2.66], "Ge75": [0.47, 1.94, -3.41], "Ge83": [1.8, 3.32, -1.81], "Ge80": [-2.44, -0.85, -3.37], "O148": [1.37, -2.72, 2.92], "Ge94": [-2.17, -3.56, -0.75], "O147": [1.48, 1.11, 3.93], "Ge117": [-0.14, -2.58, 3.77], "O158": [2.78, -3.99, 0.85], "Ge90": [3.58, -3.42, -0.62], "Ge73": [0.46, -3.77, -3.45], "Ge115": [2.86, -3.5, 2.52], "Ge72": [-0.98, 3.36, -4.84]}, "top, those over 0.1 Å from the start": {"H194": [0.0, 0.0, 0.0], "Ge91": [0.4, -1.49, -0.21], "Ge88": [-0.8, 0.46, -1.97], "O165": [-1.18, -2.27, -0.32]}, "end, those over 0.1 Å from the start": {"H194": [-0.11, 0.06, -0.94], "Ge91": [0.33, -1.47, 0.17], "Ge88": [-1.02, 0.67, -2.08], "O165": [-1.15, -2.26, -0.4], "O145": [2.26, 0.88, 0.95], "Ge126": [1.17, 1.45, 2.2], "Ge96": [-1.99, 2.6, -0.98], "Ge81": [1.78, -2.21, -1.9], "O187": [-1.37, -2.55, 2.59]}}, "other_routes_in_r²SCAN": ["Its top lies 0.00 eV over the given one's."], "run_times": ["r²SCAN relaxation in our DFT code (193 atoms): 119 s on 16 vCPUs (AMD EPYC).", "r²SCAN single point with a search for lower states in our DFT code, 4 runs (193 atoms): 159 to 499 s each on 16 vCPUs (AMD EPYC, AMD EPYC 9755, Intel Xeon 6975P-C).", "sketches of the reaction's routes from a model of springs: 5 s on 2 vCPUs (Intel Xeon).", "searches for saddles and their ends with a learned potential, and not DFT (193 atoms): 11 s on one shared H100.", "r²SCAN single point in our DFT code, 2 runs (193 atoms): 54 to 72 s each on 16 vCPUs (AMD EPYC).", "r²SCAN relaxation of a reaction's end in our DFT code, 4 runs (193 atoms): 186 to 334 s each on 16 vCPUs (AMD EPYC, AMD EPYC 9755, Intel Xeon).", "r²SCAN elastic band in our DFT code, 2 runs (193 atoms): 468 to 582 s each on 32 vCPUs (AMD EPYC, Intel Xeon).", "HSE06 relaxation in our DFT code (193 atoms): 317 s on 32 vCPUs (AMD EPYC).", "HSE06 single point with a search for lower states in our DFT code (193 atoms): 48 s on one H200.", "HSE06 relaxation of a reaction's end in our DFT code, 2 runs (193 atoms): 262 to 714 s each on 32 vCPUs (Intel Xeon).", "HSE06 elastic band in our DFT code (193 atoms): 93 s on one H100.", "HSE06 single point with a search for lower states in our DFT code, 3 runs (193 atoms): 843 to 1,971 s each on 32 vCPUs (AMD EPYC, AMD EPYC 9755).", "HISS single point with a search for lower states in our DFT code, 3 runs (193 atoms): 1,356 to 2,225 s each on 32 vCPUs (AMD EPYC 9755).", "HISS single point with a search for lower states in our DFT code (193 atoms): 60 s on one H200.", "RPBE single point with a search for lower states in our DFT code, 4 runs (193 atoms): 150 to 404 s each on 16 vCPUs (AMD EPYC, Intel Xeon, Intel Xeon 6975P-C).", "r²SCAN displacements of hydrogen in our DFT code, 3 runs (193 atoms): 246 to 554 s each on 16 vCPUs (AMD EPYC, AMD EPYC 9755, Intel Xeon)."]}